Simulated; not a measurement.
{"formula": "Ag9Al2Sn", "space_group": "P4/mmm", "property": "plasma frequency and Fermi velocity", "method": {"name": "r²SCAN", "program": "The DFT code and BoltzTraP2 26.3.1", "known_error": "In our tests on 28 metals, its plasma frequencies missed the measured ones by 13% in the median and were mostly too high, most of all in the magnets Fe and FeSn, at 1.7 and 2.6 times the measured."}, "notes": ["BoltzTraP2 interpolated the bands from 1598 irreducible k-points. The sums over the Fermi surface are at 300 K, without spin–orbit coupling. The plasma frequency is Drude's, unscreened. All electrons are taken to have one mean free path λ, which isn't calculated. Correlations that make electrons heavier are left out.", "The remaining notes are on the crystal's structure and ground state.", "r²SCAN puts grey tin, the reference for Sn, about 0.1 eV per atom too far below white tin, the metal (against the real difference in Mehl et al., arXiv:2010.07168). So a metal's formation energy can be about 0.1 eV too high for each Sn atom, as our fit to measured intermetallics also finds, with a wide scatter. That changes its energy above the hull only where elemental Sn is a competing phase."], "structure": {"cell": {"a": 4.1, "c": 12.417}, "sites": [["Ag", "1a", 0, 0, 0], ["Ag", "2e", 0, 0.5, 0.5], ["Ag", "2g", 0, 0, 0.3387], ["Ag", "4i", 0, 0.5, 0.1782], ["Al", "2h", 0.5, 0.5, 0.3379], ["Sn", "1c", 0.5, 0.5, 0]], "relaxed_in": "r²SCAN", "starting_structure": "a calculated one from the Alexandria database"}, "values": {"plasma_frequency_eV": 7.21, "rms_fermi_velocity_1e5_m_per_s": 10.9, "resistivity_times_mean_free_path_1e-16_ohm_m2": 10.8, "lowest_plasma_frequency_eV": 6.79, "highest_plasma_frequency_eV": 7.42, "resistivity_times_mean_free_path_along_best_axis_1e-16_ohm_m2": 10.2, "resistivity_times_mean_free_path_along_worst_axis_1e-16_ohm_m2": 12.3}, "ground_state": {"method": "r²SCAN", "program": "dft", "energy_above_hull_meV_per_atom": 58, "magnetic_order": "none"}, "notes_on_the_results": {"notes": ["The plasma frequency is 7.42 eV in the ab plane and 6.79 along c, with a root mean square of 7.21. On their own k-mesh, these sums have 0.29 states per eV and atom at the Fermi level.", "The resistivity times λ is 10.2 × 10⁻¹⁶ Ω m² in the ab plane and 12.3 along c, with a harmonic mean of 10.8."]}, "run_times": {"this_property": ["r²SCAN single point with band energies (12 atoms, 200 k-points, bands at 50 k-points): 39 s on 4 vCPUs (Intel Xeon).", "r²SCAN single point with band energies, 9 runs (12 atoms, 200 k-points): from 13 s (bands at 110 k-points) to 54 s (bands at 624 k-points) on 16 vCPUs, summing to 4.5 min.", "BoltzTraP2, band interpolation and Boltzmann transport, 5 runs (12 atoms, 7 bands): from 12 s (243 irreducible k-points) to 33 s (1,598 irreducible k-points) on 4 vCPUs (AMD EPYC), summing to 96 s.", "Together these used 81 vCPU-minutes."]}}